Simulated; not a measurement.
{"formula": "NaPuW2O8", "space_group": "I-4", "property": "magnetic ground state among collinear orders", "method": {"name": "r²SCAN+U (U = 1 eV on Pu and 3 eV on W)", "program": "dft", "known_error": "Our tests don't give its error for the magnetic order of a compound of Np or Pu, and it can choose the wrong order, or give one to a crystal that really has none."}, "notes": ["The moments are spins alone, and a site's is that within a sphere whose radius is about 0.4 of its atom's shortest bond.", "The values with spin–orbit coupling rest on a further run, with no atom moved and the spins started along c. All the others leave it out. A small change in an actinide's spin doesn't show that the coupling matters little.", "The moments on plutonium are the spins alone, without the orbital moment, which opposes the spin and is usually as large or larger. The real moments on plutonium, and their order, may be quite different, or they may vanish. With five 5f electrons plutonium's real moment is about 1 μB at most, and with six it is zero, so a larger spin here doesn't mean a larger real moment.", "With spin–orbit coupling a gap in r²SCAN+U is usually too narrow, so it needn't be nearer the real one than the gap without."], "caution": "Some of these results are doubtful; see the notes after them.", "structure": {"cell": {"a": 5.308, "c": 11.389}, "sites": [["Na", "2a", 0, 0, 0], ["Pu", "2c", 0, 0.5, 0.25], ["W", "2b", 0, 0, 0.5], ["W", "2d", 0, 0.5, 0.75], ["O", "8g", 0.1484, 0.2361, 0.4116], ["O", "8g", 0.1572, 0.7376, 0.8343]], "relaxed_in": "r²SCAN+U (U = 1 eV on Pu and 3 eV on W)", "starting_structure": "a calculated one from the Open Quantum Materials Database"}, "values": {"magnetic_order": "ferromagnetic", "kind_of_order_is_decided_in_this_method": false, "net_moment_μB_per_formula_unit": 5.0, "magnetisation_T": 0.36, "site_moments_μB": {"Pu": 4.48}, "with_spin_orbit": {"sizes_of_spin_moments_μB": {"Pu": 4.31}, "net_spin_moment_μB_per_formula_unit": 4.84}, "without_it_on_the_same_k_points": {"sizes_of_spin_moments_μB": {"Pu": 4.48}, "net_spin_moment_μB_per_formula_unit": 5.0}, "list_of_orders": [{"order": "parallel spins", "energy_meV_per_magnetic_atom": 0}, {"order": "spins opposed in half of the Pu–Pu pairs at 5.31 Å and half at 6.82 Å", "energy_meV_per_magnetic_atom": 0.1}, {"order": "spins opposed in none of the Pu–Pu pairs at 5.31 Å and all at 6.82 Å", "energy_meV_per_magnetic_atom": 0.2}, {"order": "spins opposed in all of the Pu–Pu pairs at 5.31 Å and half at 6.82 Å", "energy_meV_per_magnetic_atom": 0.4}]}, "ground_state": {"method": "r²SCAN+U", "program": "dft", "energy_above_hull_meV_per_atom": 0}, "notes_on_the_results": {"notes": ["By their coarse meshes of k-points, the list's energies can be several meV off.", "The lowest orders that were compared lie within 1 meV per magnetic atom of each other, so in this method the crystal would order only below about 10 K, if at all, unless other pairs of spins couple more strongly.", "The magnetic order is undecided, since the lowest states are too close to rank with confidence. One of them has opposed spins and no net moment, and the values are for another.", "This is the lowest state found from six collinear starts. The list's distances and energies, per Pu, are from rougher runs with fewer k-points, on the structure relaxed from parallel spins. With the full k-points, and relaxed only where that promised a gain, the best other state lies 0.1 meV per Pu higher. The gap depends on the order: in r²SCAN+U and on the same k-points, another state, with opposed spins and no net moment, has a gap that is 0.06 eV wider.", "An order of the f orbitals strains the crystal by up to 0.3% and shifts atoms by up to 0.02 Å, which is averaged out in the structure that is given. Before that averaging, Pu has 8 O at 2.42 to 2.50 Å.", "The electrons with a U may settle in several states, and this is the lowest that a search found in this cell. The orbitals with a U have less symmetry than the starting structure, and the atoms were free to follow. A run that starts from free atoms' orbitals, with high parallel spins, ends instead in a metal. That lies 36 meV per atom above the lowest state that a search of the orbitals finds, with both on a starting guess that a learned potential had relaxed and DFT hadn't."]}}